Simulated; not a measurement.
{"property": "formation energy and charge levels of a defect in a 2D semiconductor or insulator", "host": "monolayer SnS₂ (1T)", "formula": "SnS2", "defect": "As on a site of Sn beside an adatom of H", "symbol": "As_Sn–H_ad", "series": ["Atoms on a site of Sn, beside an adatom of H, in monolayer SnS₂, with what is put in changing", "Monolayers with As on the site of a cation beside H as an adatom, with the host changing"], "method": "Plane-wave PAW DFT in our DFT code, on a free-standing monolayer that repeats only in its plane, with no symmetry and no vibrations. r²SCAN+rVV10 made 99 rough relaxations in a cell of 36 sites at one k-point, from different sites, remade bonds, random moves and net spins, and from the lowest neutral shapes among 120 relaxations in a learned potential. The search had no starts from the learned potential PET-MAD. In 3,051 other cases its starts gave a neutral form over 0.1 eV (4% of a typical gap) below the other first starts' in 1.0%, and such a form of another defect in 2.4%. That test covered only neutral states. r²SCAN+rVV10 relaxed the lowest few at each charge in the main cell of 108 sites at Γ, and HSE06, which has no dispersion here, relaxed the lowest few of those, and each charge's shape at the next. r²SCAN+rVV10 also tried HSE06's lowest. rev-vdW-DF2 relaxed only r²SCAN+rVV10's lowest, or failing that HSE06's. Each of these three functionals has its own lattice, which is held. Forces were brought under 0.025 eV/Å. The charges from −2 to +2 were tried. The screened hybrid is a single point on HSE06's structure. It is r²SCAN with a share of exact exchange that follows the sheet's calculated screening, from 13% at short range to 100% at long range. Spin–orbit coupling is only in the values that name it, which are single points with any moment along the normal. Each listed charge's lowest state in the main cell was tested by our DFT code's search for lower electronic states. A charged cell is corrected to a lone defect by our own form of the dielectric-slab correction (after Komsa and others, Phys. Rev. X 4, 031044), with r²SCAN+rVV10's static polarisabilities and the far atoms' potentials. The large cell has 192 sites.", "lab_check_and_known_error": "This kind missed its lab check for levels, sites and ionisation energies, and passed it for the type of doping. The levels were measured by tunnelling in Mo and W dichalcogenides on substrates, while these sheets are free, and are themselves uncertain by 0.1 to 0.35 eV. With spin–orbit shifts added, HSE06's one-electron levels missed 21 measured depths by 0.30 eV on average (14% of the gap, against a mark of 10%), mostly by being shallower, and ordered 87% of clearly different pairs rightly. Its charge transition levels missed 12 by 0.29 eV (15%), the screened hybrid's by 0.27 (14%), and both ordered only 55% rightly. HSE06 had the measured type of doping in 24 of 26 cases, and the site, shape or spin in 10 of 14, some of them measured on thicker crystals, and two hosts' ionisation energies missed by 3% on average. Before doubtful measurements were set aside those were 25 of 29, 10 of 15 and, for three hosts, 6%. No formation energy was checked against a measurement. In r²SCAN+rVV10, and mostly in Mo and W dichalcogenides, a cell about twice as large moved formation energies and levels by 0.02 eV on average (under 1% of the mean energy or gap), though a shallow carrier's can move by 0.2. In that functional VASP repeated 49 formation energies to 0.02 eV on average (0.7% of their mean size), and 99 levels to under 0.01 eV (0.3% of the gap). In 59 cases from across this kind, a search with three times the starts found an HSE06 state that was over 0.1 eV lower (4% of a typical gap) at 10 of 195 charges, by up to 0.85 eV, though at none in a Mo or W dichalcogenide.", "definitions": "A defect counts as named while its guests stay near their sites and no other atom leaves its own by most of a bond. Other defects of the same atoms, such as swaps, weren't searched in full. Charge transition levels are thermodynamic, between the lowest shapes and spins found at each charge, and include the weakly screened energy of charging a sheet in vacuum. Of the band gaps, only the screened hybrid's and G₀W₀'s have that energy too, so a level just beyond another method's edge (a negative depth) can be inside a free sheet's gap. The screened hybrid's depths can be a few tenths of an eV too large, as its gap is mostly wider than G₀W₀'s and lacks spin–orbit coupling. A substrate or a dielectric would narrow the gap, and make donors and acceptors shallower. A carrier spreads over the cell if its mean weight on the outer half of the atoms is over 60% of that on all. A charge that is only such a carrier isn't counted, and a method that doesn't hold a charge has no value for its levels. A defect that is positive at mid-gap acts as a donor, and one that is negative as an acceptor, while a neutral one may still be a deep trap. There two charges are given where a level lies within 0.1 eV, and a neutral defect's spread carrier counts as given up. The screening length is 2π times the in-plane polarisability. One-electron levels are Kohn–Sham eigenvalues above that method's valence band, aligned by the far atoms with no charge correction. They're among the ten bands on either side of the last filled one, less those that spread over the cell. Without spin or spin–orbit coupling each holds two electrons. HSE06's solid reservoirs have r²SCAN+rVV10's cells, which are scaled to its own minimum unless they hold layers, chains or molecules. In a limit that is rich in one of the host's elements, the monolayer sets the other's, and no further compound is considered. A method in which the monolayer is unstable against its elements has no such limits. Heights count from the bent sheet, and nearest atoms are in Å from the defect's middle, with z along the normal. Moments are Hirshfeld's. A small v is a vacancy.", "notes": ["As_Sn–H_ad(-2) is counted, in r²SCAN+rVV10 and the runs that start from it, with another shape. There: One As lies on a site of Sn, with 6 S at 2.56 (×2), 2.58 and 2.61 (×3) Å. One H lies 0.75 Å beyond the sheet's outer plane of atoms, leaning from its nearest atom, with 1 S at 1.37 Å. The As and the H are 3.56 Å apart.", "In HSE06 and the screened hybrid the charge +2 isn't listed as stable, since it's the lowest only at Fermi levels where the perfect sheet itself traps carriers, or within 0.05 eV of those."], "host_values": {"lattice_constants_Å": {"HSE06": [3.66], "r²SCAN+rVV10": [3.655], "rev-vdW-DF2": [3.683]}, "bonds_in_HSE06_Å": {"Sn–S": [2.56]}, "band_gap_eV": {"HSE06": 2.52, "screened hybrid": 3.58, "r²SCAN+rVV10": 1.95, "rev-vdW-DF2": 1.48, "r²SCAN+rVV10 with spin–orbit coupling": 1.96, "G₀W₀ from r²SCAN, on HSE06's structure": 3.38}, "valence_band_from_the_vacuum_eV": {"HSE06": -7.44, "screened hybrid": -8.03, "r²SCAN+rVV10": -7.11, "rev-vdW-DF2": -6.95, "r²SCAN+rVV10 with spin–orbit coupling": -7.11}, "static_screening_length_in_r²SCAN+rVV10_Å": 46.2, "carriers_trapped_by_the_perfect_sheet": {"about": "In the same cells and methods, the sheet with no defect was searched for a pair of holes or of electrons that traps itself, from joined atoms and broken bonds, and in HSE06 for a single carrier, from a few distortions. A positive depth means that they are lower trapped than in the band, and a negative one that the state is metastable. No barrier to trapping was calculated, and none of this was checked against a measurement.", "states": [{"carriers": "two holes", "structure_in_HSE06": "Of the host's atoms, these have drawn together: S–S from 3.66 to 2.11 Å. Of the host's atoms, these have drawn apart: S–Sn from 2.56 to 3.73 Å and S–Sn from 2.56 to 3.74 Å. The sheet bends by 0.2 Å across the cell.", "transition": "(+2/0)", "above_the_valence_band_eV": {"HSE06": 0.08, "screened hybrid": 0.51, "r²SCAN+rVV10": -0.37}}]}, "formation_energy_eV_per_formula_unit": {"HSE06": -1.36, "r²SCAN+rVV10": -1.38, "rev-vdW-DF2": -1.11}}, "formation_energy_when_neutral_eV": {"from solid As (R-3m), H₂ gas and α-Sn": {"HSE06": 1.32, "r²SCAN+rVV10": 1.43, "rev-vdW-DF2": 1.06, "r²SCAN+rVV10 in the large cell": 1.44}, "on the two limits": "They are lower bounds, since a guest's own compounds with the host's elements may form first, which can raise them by several eV.", "Sn-rich, with As from solid As (R-3m) and H from H₂ gas": {"HSE06": 1.32, "r²SCAN+rVV10": 1.43, "rev-vdW-DF2": 1.06}, "S-rich, with As from solid As (R-3m) and H from H₂ gas": {"HSE06": -0.04, "r²SCAN+rVV10": 0.05, "rev-vdW-DF2": -0.05}}, "energy_to_part_it_into_its_two_neutral_defects_eV": {"HSE06": 1.61, "r²SCAN+rVV10": 1.46, "rev-vdW-DF2": 1.23}, "charge_with_the_Fermi_level_at_mid_gap": {"HSE06": "0", "screened hybrid": "0", "r²SCAN+rVV10": "0", "rev-vdW-DF2": "0"}, "charges_stable_within_the_gap": {"HSE06": [1, 0], "screened hybrid": [1, 0]}, "charge_transition_levels": [{"transition": "(+2/+1)", "from_the_vacuum_eV": {"HSE06": -7.35, "screened hybrid": -7.49, "r²SCAN+rVV10": -7.47, "rev-vdW-DF2": -7.5, "r²SCAN+rVV10 with spin–orbit coupling": -7.47, "r²SCAN+rVV10 in the large cell": -7.49}, "above_the_valence_band_eV": {"HSE06": 0.09, "screened hybrid": 0.53, "r²SCAN+rVV10": -0.36, "rev-vdW-DF2": -0.56, "r²SCAN+rVV10 with spin–orbit coupling": -0.36, "r²SCAN+rVV10 in the large cell": -0.38}, "below_the_conduction_band_eV": {"HSE06": 2.43, "screened hybrid": 3.05, "r²SCAN+rVV10": 2.31, "rev-vdW-DF2": 2.04, "r²SCAN+rVV10 with spin–orbit coupling": 2.32, "r²SCAN+rVV10 in the large cell": 2.33}, "notes_on_the_results": {"caution": ["In HSE06 and the screened hybrid the perfect sheet's own level for trapped holes is deeper than this one or within 0.2 eV of it, so in this step the defect holds them little better, if at all."]}}, {"transition": "(+1/0)", "from_the_vacuum_eV": {"HSE06": -6.75, "screened hybrid": -6.8, "r²SCAN+rVV10": -6.75, "rev-vdW-DF2": -6.85, "r²SCAN+rVV10 with spin–orbit coupling": -6.75, "r²SCAN+rVV10 in the large cell": -6.75}, "above_the_valence_band_eV": {"HSE06": 0.69, "screened hybrid": 1.23, "r²SCAN+rVV10": 0.37, "rev-vdW-DF2": 0.1, "r²SCAN+rVV10 with spin–orbit coupling": 0.36, "r²SCAN+rVV10 in the large cell": 0.37}, "below_the_conduction_band_eV": {"HSE06": 1.83, "screened hybrid": 2.36, "r²SCAN+rVV10": 1.59, "rev-vdW-DF2": 1.38, "r²SCAN+rVV10 with spin–orbit coupling": 1.59, "r²SCAN+rVV10 in the large cell": 1.59}}, {"transition": "(0/-1)", "caution": "Some of these results are doubtful; see the notes after them.", "from_the_vacuum_eV": {"HSE06": -4.28, "screened hybrid": -4.32, "r²SCAN+rVV10": -4.43, "r²SCAN+rVV10 with spin–orbit coupling": -4.42, "r²SCAN+rVV10 in the large cell": -4.4}, "above_the_valence_band_eV": {"HSE06": 3.16, "screened hybrid": 3.71, "r²SCAN+rVV10": 2.69, "r²SCAN+rVV10 with spin–orbit coupling": 2.69, "r²SCAN+rVV10 in the large cell": 2.71}, "below_the_conduction_band_eV": {"HSE06": -0.63, "screened hybrid": -0.12, "r²SCAN+rVV10": -0.73, "r²SCAN+rVV10 with spin–orbit coupling": -0.73, "r²SCAN+rVV10 in the large cell": -0.76}, "notes_on_the_results": {"caution": ["At the charge -1 the carrier is lower when spread over the cell in HSE06 and r²SCAN+rVV10, where a higher state that holds it is counted. In HSE06 the charge -1 is never the lowest (negative U)."]}}, {"transition": "(-1/-2)", "caution": "Some of these results are doubtful; see the notes after them.", "from_the_vacuum_eV": {"HSE06": -4.42, "screened hybrid": -4.4, "r²SCAN+rVV10": -4.42, "r²SCAN+rVV10 with spin–orbit coupling": -4.41, "r²SCAN+rVV10 in the large cell": -4.41}, "above_the_valence_band_eV": {"HSE06": 3.03, "screened hybrid": 3.62, "r²SCAN+rVV10": 2.7, "r²SCAN+rVV10 with spin–orbit coupling": 2.7, "r²SCAN+rVV10 in the large cell": 2.7}, "below_the_conduction_band_eV": {"HSE06": -0.5, "screened hybrid": -0.04, "r²SCAN+rVV10": -0.74, "r²SCAN+rVV10 with spin–orbit coupling": -0.74, "r²SCAN+rVV10 in the large cell": -0.75}, "notes_on_the_results": {"caution": ["At the charge -2, r²SCAN+rVV10 has another shape or spin than HSE06, and rev-vdW-DF2 starts from that. At the charge -1 the carrier is lower when spread over the cell in HSE06 and r²SCAN+rVV10, where a higher state that holds it is counted. At the charge -2 the carrier is lower when spread over the cell in r²SCAN+rVV10, where a higher state that holds it is counted. In HSE06 the charge -1 is never the lowest (negative U)."]}}, {"transition": "(0/-2)", "caution": "Some of these results are doubtful; see the notes after them.", "from_the_vacuum_eV": {"HSE06": -4.35, "screened hybrid": -4.36, "r²SCAN+rVV10": -4.42, "rev-vdW-DF2": -4.74, "r²SCAN+rVV10 with spin–orbit coupling": -4.42, "r²SCAN+rVV10 in the large cell": -4.41}, "above_the_valence_band_eV": {"HSE06": 3.09, "screened hybrid": 3.66, "r²SCAN+rVV10": 2.69, "rev-vdW-DF2": 2.2, "r²SCAN+rVV10 with spin–orbit coupling": 2.69, "r²SCAN+rVV10 in the large cell": 2.71}, "below_the_conduction_band_eV": {"HSE06": -0.57, "screened hybrid": -0.08, "r²SCAN+rVV10": -0.74, "rev-vdW-DF2": -0.72, "r²SCAN+rVV10 with spin–orbit coupling": -0.74, "r²SCAN+rVV10 in the large cell": -0.75}, "notes_on_the_results": {"caution": ["At the charge -2, r²SCAN+rVV10 has another shape or spin than HSE06, and rev-vdW-DF2 starts from that. At the charge -2 the carrier is lower when spread over the cell in r²SCAN+rVV10, where a higher state that holds it is counted."]}}], "agreement_of_the_methods": "HSE06, r²SCAN+rVV10 and rev-vdW-DF2 agree on the sign of the formation energy from the elements, and span 0.37 eV, or 26% of the largest. HSE06, screened hybrid, r²SCAN+rVV10 and rev-vdW-DF2 agree on its charge at mid-gap. From the vacuum, the 4 functionals' (+2/+1) levels span 0.15 eV, or 6% of HSE06's gap. From the vacuum, the 4 functionals' (+1/0) levels span 0.10 eV, or 4% of HSE06's gap. From the vacuum, the 3 functionals' (0/-1) levels span 0.15 eV, or 6% of HSE06's gap. From the vacuum, the 3 functionals' (-1/-2) levels span 0.02 eV, or 1% of HSE06's gap. From the vacuum, the 4 functionals' (0/-2) levels span 0.39 eV, or 15% of HSE06's gap.", "states": [{"charge": 2, "method": "HSE06", "net_spin_μB": 0, "structure": "One As lies 0.29 Å along the normal and 0.34 Å sideways from a site of Sn, with 5 S at 2.20, 2.33 (×2) and 2.36 (×2) Å. From it, that site's other neighbours are 1 S at 3.29 Å. One H lies 1.14 Å beyond the sheet's outer plane of atoms, leaning from its nearest atom, with 1 S at 1.35 Å. Around a taken site of Sn, S–S has closed from 3.66 to 3.21 Å and S–S has closed from 3.66 to 3.22 Å. The sheet bends by 0.2 Å across the cell. The As and the H are 4.63 Å apart.", "Bader_charges_e": ["As +1.20", "H +0.07"], "one_electron_levels_in_the_gap_eV": {"HSE06": ["1.65: empty, 75% on S, 19% on As, 7% on Sn"], "r²SCAN+rVV10 with spin–orbit coupling": ["0.89 (×2): empty"]}, "charge_correction_eV": 2.43, "nearest_atoms": ["As 1.54 0.89 -0.25", "H -1.54 -0.89 2.72", "S -0.69 -0.40 1.79", "S 3.05 1.77 -1.59", "S 1.17 -1.18 -1.26", "S -0.44 1.60 -1.25", "S 1.34 2.63 1.33", "S 2.95 -0.15 1.33", "S -4.33 -0.35 1.60", "S -2.47 -3.57 1.60", "Sn -2.50 0.69 0.23", "Sn -0.66 -2.51 0.22", "Sn 5.02 0.73 -0.05", "Sn 3.14 3.98 -0.04", "Sn -0.57 3.89 0.04", "Sn 3.08 -2.43 0.03"], "next_states_found": [{"higher_by_eV": {"HSE06": 0.13}, "net_spin_μB": 0, "structure": "One As lies 0.34 Å along the normal and 0.32 Å sideways from a site of Sn, with 5 S at 2.21, 2.33 (×2) and 2.37 (×2) Å. From it, that site's other neighbours are 1 S at 3.68 Å. One H lies 1.88 Å along the normal and 1.18 Å sideways from a site of Sn, with 1 S at 1.35 Å. Around a taken site of Sn, S–S has closed from 3.66 to 3.19 Å and S–S has closed from 3.66 to 3.22 Å. The sheet bends by 0.2 Å across the cell. The As and the H are 2.74 Å apart."}]}, {"charge": 1, "method": "HSE06", "net_spin_μB": 1, "structure": "One As lies 0.14 Å along the normal and 0.24 Å sideways from a site of Sn, with 5 S at 2.24 and 2.48 (×4) Å. From it, that site's other neighbours are 1 S at 3.07 Å. One H lies 1.04 Å beyond the sheet's outer plane of atoms, leaning from its nearest atom, with 1 S at 1.35 Å. The As and the H are 4.42 Å apart.", "largest_moments_μB": ["S 0.19", "S 0.18", "S 0.17", "S 0.17", "As 0.16"], "Bader_charges_e": ["As +1.05", "H +0.06"], "one_electron_levels_in_the_gap_eV": {"HSE06": ["0.46: up, filled, 77% on S, 17% on As, 5% on Sn", "1.49: down, empty, 76% on S, 17% on As, 7% on Sn"], "r²SCAN+rVV10 with spin–orbit coupling": ["0.33: filled", "0.88: empty"]}, "charge_correction_eV": 0.62, "nearest_atoms": ["As 1.54 0.88 -0.08", "H -1.54 -0.88 2.56", "S -0.63 -0.37 1.71", "S 3.08 1.77 -1.44", "S 1.29 -1.26 -1.31", "S -0.44 1.73 -1.31", "S 1.39 2.81 1.45", "S 3.14 -0.21 1.45", "S -4.21 -0.30 1.50", "S -2.36 -3.51 1.50", "Sn -2.38 0.76 0.08", "Sn -0.53 -2.46 0.09", "Sn 3.17 3.99 0.04", "Sn 5.05 0.74 0.04", "Sn -0.49 3.91 0.05", "Sn 3.15 -2.40 0.06", "S -2.33 2.86 1.50"], "next_states_found": [{"higher_by_eV": {"HSE06": 0.14}, "net_spin_μB": 1, "structure": "One As lies 0.24 Å along the normal and 0.22 Å sideways from a site of Sn, with 5 S at 2.24, 2.43 (×2) and 2.53 (×2) Å. From it, that site's other neighbours are 1 S at 3.44 Å. One H lies 1.85 Å along the normal and 1.18 Å sideways from a site of Sn, with 1 S at 1.35 Å. The As and the H are 2.54 Å apart."}]}, {"charge": 0, "method": "HSE06", "net_spin_μB": 0, "structure": "One As lies 0.21 Å sideways from a site of Sn, with 3 S at 2.29 and 2.49 (×2) Å. From it, that site's other neighbours are 3 S at 2.70 (×2) and 2.94 Å. One H lies 0.92 Å beyond the sheet's outer plane of atoms, leaning from its nearest atom, with 1 S at 1.35 Å. The As and the H are 4.29 Å apart.", "Bader_charges_e": ["As +0.99", "H +0.04"], "one_electron_levels_in_the_gap_eV": {"HSE06": ["0.58: filled, 79% on S, 15% on As, 5% on Sn"], "r²SCAN+rVV10 with spin–orbit coupling": ["0.53 (×2): filled"]}, "nearest_atoms": ["As 1.57 0.90 0.08", "H -1.57 -0.90 2.38", "S -0.60 -0.34 1.63", "S 3.12 1.80 -1.33", "S 1.44 2.95 1.50", "S 3.27 -0.22 1.51", "S 1.40 -1.34 -1.40", "S -0.46 1.88 -1.40", "S -4.12 -0.25 1.40", "S -2.27 -3.44 1.40", "Sn -0.41 -2.40 -0.03", "Sn -2.28 0.84 -0.04", "Sn 5.09 0.78 0.09", "Sn 3.22 4.02 0.08", "Sn -0.43 3.94 0.02", "Sn 3.20 -2.35 0.03", "Sn -4.10 -2.37 -0.05", "S -2.24 -1.30 -1.45"], "next_states_found": [{"higher_by_eV": {"HSE06": 0.14}, "net_spin_μB": 0, "structure": "One As lies 0.19 Å along the normal and 0.10 Å sideways from a site of Sn, with 3 S at 2.28 and 2.45 (×2) Å. From it, that site's other neighbours are 3 S at 2.76 (×2) and 3.30 Å. One H lies 1.84 Å along the normal and 1.21 Å sideways from a site of Sn, with 1 S at 1.35 Å. The As and the H are 2.42 Å apart."}, {"higher_by_eV": {"HSE06": 0.52}, "net_spin_μB": 0, "structure": "One As lies 0.11 Å sideways from a site of Sn, with 4 S at 2.49 (×2), 2.51 and 2.67 Å. From it, that site's other neighbours are 2 S at 2.71 Å. One H lies 1.15 Å beyond the sheet's outer plane of atoms, leaning from its nearest atom, with 1 S at 1.35 Å. Of the host's atoms, these have drawn apart: S–Sn from 2.56 to 3.13 Å. The As and the H are 4.21 Å apart."}]}, {"charge": -1, "method": "HSE06", "net_spin_μB": 1, "structure": "One As lies on a site of Sn, with 6 S at 2.54 (×2), 2.58 (×2) and 2.65 (×2) Å. One H lies 0.88 Å beyond the sheet's outer plane of atoms, leaning from its nearest atom, with 1 S at 1.36 Å. The As and the H are 3.73 Å apart.", "largest_moments_μB": ["Sn 0.24", "S 0.12", "S 0.12", "S 0.11", "S 0.11"], "Bader_charges_e": ["As +1.02", "H +0.04"], "one_electron_levels_in_the_gap_eV": {"HSE06": ["0.88: up, filled, 79% on S, 14% on As, 6% on Sn", "1.79: up, filled, 65% on S, 32% on Sn", "0.88: down, filled, 79% on S, 14% on As, 6% on Sn"], "r²SCAN+rVV10 with spin–orbit coupling": ["0.80 (×2): filled", "1.65: filled"]}, "charge_correction_eV": 0.57, "nearest_atoms": ["As 1.25 -0.72 0.01", "H -1.25 0.72 2.37", "S -2.26 1.31 1.68", "S 1.23 -2.81 -1.43", "S 3.06 0.34 -1.43", "S -0.62 0.36 -1.39", "S 3.10 -1.79 1.48", "S 1.27 1.47 1.50", "S -0.63 -1.83 1.50", "Sn -2.38 -0.77 0.03", "Sn -0.52 2.45 0.03", "Sn 3.05 -3.84 0.02", "Sn 4.85 -0.71 0.02", "Sn 3.06 2.44 0.02", "Sn -0.58 -3.86 0.02"]}, {"charge": -2, "method": "HSE06", "net_spin_μB": 0, "structure": "One As lies 0.14 Å along the normal and 0.11 Å sideways from a site of Sn, with 4 S at 2.34, 2.39, 2.53 and 2.67 Å. From it, that site's other neighbours are 2 S at 2.90 and 2.92 Å. One H lies 0.73 Å beyond the sheet's outer plane of atoms, leaning from its nearest atom, with 1 S at 1.36 Å. The sheet bends by 0.2 Å across the cell. The As and the H are 3.02 Å apart.", "Bader_charges_e": ["As +1.01", "H +0.02"], "one_electron_levels_in_the_gap_eV": {"HSE06": ["0.15: filled, 92% on S, 6% on Sn", "0.22: filled, 93% on S, 7% on Sn", "0.80: filled, 77% on S, 15% on As, 7% on Sn", "1.77: filled, 66% on S, 30% on Sn"], "r²SCAN+rVV10 with spin–orbit coupling": ["0.08 (×2): filled", "0.81 (×2): filled", "1.58 (×2): filled"]}, "charge_correction_eV": 2.36, "nearest_atoms": ["As 0.68 -0.69 0.02", "H -0.68 0.69 2.34", "S 0.32 1.50 1.93", "S 2.37 0.22 -1.33", "S 0.58 -2.69 -1.28", "S -1.19 0.42 -1.28", "S -1.43 -1.79 1.68", "S 2.54 -1.76 1.63", "S -3.15 1.50 1.56", "Sn -1.22 2.54 0.18", "Sn -3.01 -0.64 0.14", "Sn 2.45 -3.76 0.15", "Sn 4.25 -0.64 0.16", "Sn -1.25 -3.74 0.18", "Sn 2.46 2.56 0.20"], "next_states_found": [{"higher_by_eV": {"HSE06": 0.02}, "net_spin_μB": 0, "structure": "One As lies 0.05 Å along the normal from a site of Sn, with 6 S at 2.51, 2.56 (×2), 2.63 (×2) and 2.67 Å. One H lies 0.74 Å beyond the sheet's outer plane of atoms, leaning from its nearest atom, with 1 S at 1.37 Å. The As and the H are 3.48 Å apart."}]}], "lowest_neutral_shapes_of_the_search": [{"method": "r²SCAN+rVV10, roughly, in the small cell", "above_the_lowest_eV": 0.0, "net_spin_μB": 0, "structure": "One As lies 0.17 Å sideways from a site of Sn, with 5 S at 2.29, 2.55 (×2) and 2.64 (×2) Å. From it, that site's other neighbours are 1 S at 2.92 Å. One H lies 0.89 Å beyond the sheet's outer plane of atoms, leaning from its nearest atom, with 1 S at 1.35 Å. The As and the H are 4.27 Å apart."}, {"method": "r²SCAN+rVV10, roughly, in the small cell", "above_the_lowest_eV": 0.11, "net_spin_μB": 0, "structure": "One As lies 0.22 Å along the normal and 0.11 Å sideways from a site of Sn, with 3 S at 2.29 and 2.50 (×2) Å. From it, that site's other neighbours are 3 S at 2.71 (×2) and 3.29 Å. One H lies 1.82 Å along the normal and 1.16 Å sideways from a site of Sn, with 1 S at 1.35 Å. The As and the H are 2.42 Å apart."}, {"method": "r²SCAN+rVV10, roughly, in the small cell", "above_the_lowest_eV": 0.5, "net_spin_μB": 0, "structure": "One As lies 0.05 Å sideways from a site of Sn, with 6 S at 2.55 (×2), 2.58, 2.60, 2.64 and 2.66 Å. One H lies 1.11 Å beyond the sheet's outer plane of atoms, leaning from its nearest atom, with 1 S at 1.35 Å. Of the host's atoms, these have drawn apart: S–Sn from 2.57 to 3.10 Å. The As and the H are 4.11 Å apart."}], "run_times": ["r²SCAN+rVV10 single point in our DFT code (36 atoms): 12 s on 4 vCPUs (AMD EPYC).", "r²SCAN+rVV10 rough relaxations of the search, up to eight in turn, in our DFT code, 14 runs (37 atoms): 146 to 1,015 s each on 4 vCPUs (AMD EPYC 9755).", "relaxations with a learned potential, and not DFT (37 atoms): 16 s on one shared H100.", "r²SCAN+rVV10 single point in our DFT code, 7 runs (108 to 109 atoms): 35 to 206 s each on 16 vCPUs (AMD EPYC, AMD EPYC 9755).", "r²SCAN+rVV10 relaxation in our DFT code, 17 runs (109 atoms): 186 to 1,008 s each on 16 vCPUs (AMD EPYC 9755).", "HSE06 single point in our DFT code (108 atoms): 15 s on one H200.", "HSE06 relaxation in our DFT code, 16 runs (109 atoms): 15 to 33 s each on one H100.", "HSE06 search for a lower electronic state in our DFT code, 6 runs (109 atoms): 41 to 43 s each on one H100.", "r²SCAN+rVV10 search for a lower electronic state in our DFT code, 5 runs (109 atoms): 264 to 573 s each on 16 vCPUs (AMD EPYC 9755).", "screened hybrid single point in our DFT code (108 atoms): 28 s on one H200.", "screened hybrid single point with a search for a lower electronic state in our DFT code, 5 runs (109 atoms): 48 to 109 s each on one H100.", "rev-vdW-DF2 single point in our DFT code (108 atoms): 37 s on 16 vCPUs (AMD EPYC).", "rev-vdW-DF2 relaxation with a search for a lower electronic state in our DFT code, 5 runs (109 atoms): 179 to 484 s each on 16 vCPUs (AMD EPYC 9755).", "r²SCAN+rVV10 spin–orbit single point in our DFT code (108 atoms): 14 s on one H200.", "r²SCAN+rVV10 spin–orbit single point with a search for a lower electronic state in our DFT code, 5 runs (109 atoms): 13 to 30 s each on one H100.", "r²SCAN+rVV10 single point in our DFT code (192 atoms): 12 s on one H100.", "r²SCAN+rVV10 relaxation in our DFT code, 5 runs (193 atoms): 18 to 43 s each on one H100."]}